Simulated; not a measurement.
{"formula": "Y2Ir2Ga", "space_group": "C2/c", "property": "plasma frequency and Fermi velocity", "method": {"name": "r²SCAN", "program": "The DFT code and BoltzTraP2 26.3.1", "known_error": "In our tests on 28 metals, its plasma frequencies missed the measured ones by 13% in the median and were mostly too high, most of all in the magnets Fe and FeSn, at 1.7 and 2.6 times the measured."}, "notes": ["BoltzTraP2 interpolated the bands from 2108 irreducible k-points. The sums over the Fermi surface are at 300 K, without spin–orbit coupling. The plasma frequency is Drude's, unscreened. All electrons are taken to have one mean free path λ, which isn't calculated. Correlations that make electrons heavier are left out."], "structure": {"cell": {"a": 10.004, "b": 5.429, "c": 7.692, "beta": 104.06}, "sites": [["Y", "8f", 0.1452, 0.151, 0.1478], ["Ir", "8f", 0.1353, 0.3541, 0.5084], ["Ga", "4e", 0, 0.6305, 0.25]], "relaxed_in": "r²SCAN", "starting_structure": "a calculated one from the Alexandria database"}, "values": {"plasma_frequency_eV": 2.29, "rms_fermi_velocity_1e5_m_per_s": 2.46, "resistivity_times_mean_free_path_1e-16_ohm_m2": 27.0, "lowest_plasma_frequency_eV": 1.56, "highest_plasma_frequency_eV": 2.88, "resistivity_times_mean_free_path_along_best_axis_1e-16_ohm_m2": 18.2, "resistivity_times_mean_free_path_along_worst_axis_1e-16_ohm_m2": 43.9}, "ground_state": {"method": "r²SCAN", "program": "dft", "energy_above_hull_meV_per_atom": 0, "magnetic_order": "none"}, "notes_on_the_results": {"notes": ["The plasma frequency is 2.88 eV at 3° from c, 2.22 along b and 1.56 at 3° from the normal to the bc plane, with a root mean square of 2.29. On their own k-mesh, these sums have 0.67 states per eV and atom at the Fermi level.", "The resistivity times λ is 18.2 × 10⁻¹⁶ Ω m² at 3° from c, 30.1 along b and 43.9 at 3° from the normal to the bc plane, with a harmonic mean of 27.0."]}, "run_times": {"this_property": ["r²SCAN single point with band energies, 8 runs (10 atoms, 200 k-points): from 10 s (bands at 113 k-points) to 31 s (bands at 1,054 k-points) on 16 vCPUs (AMD EPYC), summing to 2.9 min.", "BoltzTraP2, band interpolation and Boltzmann transport, 4 runs (10 atoms, 6 bands): from 3 s (113 irreducible k-points) to 22 s (2,108 irreducible k-points) on 4 vCPUs (AMD EPYC), summing to 33 s.", "Together these used 48 vCPU-minutes."]}}